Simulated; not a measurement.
{"formula": "Y2CoIr3P4", "space_group": "P-4m2", "property": "magnetic moments under pressure", "method": {"name": "r²SCAN, from cells of slightly less and more volume with the shape and atoms relaxed, at 0 K", "program": "dft", "known_error": "In our tests of r²SCAN on three strongly magnetic metals, the net moment's fall with pressure was within 12% of the measured one in two of them, but three times too small in YFe₂, and in 29 crystals whose d ln m/d ln V was 1 or more, another meta-GGA found no magnetic order in half, and typically differed by a factor of two in the rest."}, "notes": ["The values leave out spin–orbit coupling.", "The remaining notes are on the crystal's structure and ground state.", "r²SCAN puts the magnetic metals Cr, Fe and Co too low in energy beside many of their compounds, so one that has been made can seem unstable, most of all where that element is among its competing phases.", "r²SCAN can give a metal moments that are too large, or that the real one lacks, and can choose the wrong order."], "structure": {"cell": {"a": 4.119, "c": 9.311}, "sites": [["Y", "2g", 0, 0.5, 0.2554], ["Co", "1a", 0, 0, 0], ["Ir", "1b", 0.5, 0.5, 0], ["Ir", "2g", 0, 0.5, 0.6156], ["P", "1c", 0.5, 0.5, 0.5], ["P", "1d", 0, 0, 0.5], ["P", "2g", 0, 0.5, 0.87]], "relaxed_in": "r²SCAN", "starting_structure": "a calculated one from the Alexandria database"}, "values": {"log_moment_slope_with_log_volume": 2.14, "hydrostatic_bulk_modulus_GPa": 182}, "ground_state": {"method": "r²SCAN", "program": "dft", "energy_above_hull_meV_per_atom": 75, "magnetic_order": "antiferromagnetic"}, "notes_on_the_results": {"notes": ["With 2% less and more volume (steps of 0.02 in ln V), and the shape and atoms relaxed, in the same magnetic order, the pressure changes by +3.81 and −3.46 GPa, which is a bulk modulus of 182 GPa. Each 1% of volume changes a by 0.37% and c by 0.26%.", "The integral of the spin density's size, which is 0.17 μB per atom, changes by −4.26% when squeezed and by +4.28% when stretched, so d ln m/d ln V is 2.14."]}, "run_times": {"this_property": ["r²SCAN relaxation in a fixed cell, 7 runs (20 atoms, 288 k-points, spin-polarised): from 41 s to 2.0 min (both of those: 4 steps) on 16 vCPUs, summing to 9.3 min."]}}